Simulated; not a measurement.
{"formula": "PdIn5S8", "space_group": "F-43m", "property": "orbital make-up of the electronic states", "method": {"name": "r²SCAN, with Löwdin's projections of the states", "program": "our DFT code", "known_error": "In our tests on 61 crystals, our DFT code and VASP agreed within 0.05 eV on a centre and 1 point on a share nine times in ten, but another choice of orbitals often changes a share by 10 to 60% of itself, and typically moves a centre by 0.1 eV, or by 0.3 for an early metal's d and 0.7 for a metal's p."}, "notes": ["Our DFT code projects the states on free atoms' orbitals, made orthogonal by Löwdin's method, and our own script averages over energy, so counts and shares are approximate.", "A shell's centre is the mean energy of the middle 80% of its filled states, over all its element's atoms, and its marks are the means around their 10% and 90% points. Its count includes its share of the bonds, so a formally empty shell has one too.", "Energies are from the Fermi level, and states are counted down to −12 eV, or −17 for In 5s, In 5p and S 3p. A shell may have gaps between its marks, so its centre is a mean and needn't be a level. Weight in a distant band can pull a mark far out, and the centre too.", "Densities of states are of both spins, and are converged to about 5%, except beside narrow peaks and in dips. Those at the Fermi level are averaged over about 0.1 eV, so beside a steep edge they take in its tail.", "The rest of the states lies in shells that aren't named, such as most elements' outer s, or in no orbital, as between the atoms. Most metals' empty p shells aren't projected on, so their neighbours' counts and shares take in part of that weight.", "These states are calculated without spin–orbit coupling, which would split In 5p.", "The remaining notes are on the crystal's structure and ground state.", "r²SCAN can give a metal moments that are too large, or that the real one lacks, and can choose the wrong order."], "values": {"filled_shells": {"Pd 4d": {"electrons_per_atom": 9.0, "centre_eV": -2.16, "lower_mark_eV": -4.4, "upper_mark_eV": -0.5}, "In 5s": {"electrons_per_atom": 0.9, "centre_eV": -6.86, "lower_mark_eV": -13.4, "upper_mark_eV": -3.6}, "In 5p": {"electrons_per_atom": 1.5, "centre_eV": null, "lower_mark_eV": null, "upper_mark_eV": -2.5}, "S 3p": {"electrons_per_atom": 4.6, "centre_eV": -3.47, "lower_mark_eV": -6.2, "upper_mark_eV": -1.4}}, "states_at_the_fermi_level_per_eV_per_atom": 0.34, "mean_states_per_eV_per_atom_in_ranges_from_the_fermi_level": {"−1.5 to 0 eV": 0.36, "−0.3 to 0 eV": 0.3, "0 to 0.3 eV": 0.25, "0 to 1.5 eV": 0.11}, "shares_at_the_fermi_level_percent": {"Pd 4d": 45, "S 3p": 43, "In 5s": 3, "In 5p": 3, "the rest": 6}, "states_at_the_fermi_level_per_eV_per_atom_of_its_element": {"Pd 4d": 2.15, "In 5s": 0.031, "In 5p": 0.024, "S 3p": 0.26}}, "structure": {"cell": {"a": 10.802}, "sites": [["Pd", "4a", 0, 0, 0], ["In", "4c", 0.25, 0.25, 0.25], ["In", "16e", 0.6308, 0.6308, 0.6308], ["S", "16e", 0.3839, 0.3839, 0.3839], ["S", "16e", 0.8712, 0.8712, 0.8712]], "relaxed_in": "r²SCAN", "starting_structure": "a calculated one from the Alexandria database"}, "ground_state": {"method": "r²SCAN", "program": "our DFT code", "energy_above_hull_meV_per_atom": 57, "magnetic_order": "ferromagnetic"}, "notes_on_the_results": {"notes": ["Part of In 5p lies far down, among the s bands, which pull its lower mark down to −13.9 eV, and can pull its centre too, which comes out at −6.86 eV, so neither is given as a value.", "Within 1.5 eV of the Fermi level the density of states, per eV and atom and averaged over about 0.1 eV, is highest (0.47) at −0.35 eV. Within 1.5 eV of the Fermi level it is lowest (0.014) at +0.40 eV."]}, "run_times": {"this_property": ["Our DFT code, r²SCAN single point with density of states (14 atoms, 6×6×6 k-mesh, 11×11×11 k-mesh for the density of states, spin-polarised): 49 s on 16 vCPUs (AMD EPYC)."]}}